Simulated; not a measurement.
{"title": "Ligand's removal by adsorbed hydrogen, on bare Rh(111): first C₂H₆ dissociates at a bond to H; and in this step the two parts join again and leave", "sort": "ligand's removal by adsorbed hydrogen", "process": "Steps of this sort occur in the reducing step of a metal's deposition. These molecules and this surface are one of many combinations that were calculated for comparison, and need not be a working process.", "equation": "Et* + H* → C₂H₆", "notation": "A star marks what is bound to the surface.", "surface": "bare Rh(111), carrying the product of C₂H₆ → Et* + H*", "molecules": ["C₂H₆, ethane"], "series": [{"series": "on several surfaces: first C₂H₆ dissociates at a bond to H; and in this step the two parts join again and leave", "what_changes": "the surface", "here": "bare Rh(111)"}, {"series": "on bare Rh(111): first HL dissociates at a bond to H; and in this step the two parts join again and leave", "what_changes": "the ligand L", "here": "Et"}], "method": {"slab": "The slab was cut from the bulk crystal, with 4 atomic layers. The lowest 2 are held at the bulk's places. The cell has r²SCAN+rVV10's own lattice constants. For this record DFT relaxed all but the 32 held atoms of the slab's 72 (Rh₆₄C₂H₆), in a periodic cell of 10.71 by 10.71 Å at 120° (0.99 nm²) that is 22.5 Å high.", "dft": "Plane-wave PAW DFT in our DFT code, with a cutoff of 510 eV (around which the plane waves fade out), a 3×3 mesh of k-points centred on Γ, Gaussian smearing of 0.2 eV and a dipole correction. Each gas is one molecule in a box, at the same cutoff. Structures were converged on r²SCAN+rVV10's own forces, to 0.03 eV/Å unless a doubt says otherwise, by our optimiser, in which a learned potential only chooses the next point. Each energy is then a single point with a search for lower electronic states, magnetic ones included. That search keeps the metal's magnetic order.", "search": "Paths were searched with the potential PET-MAD (PET-MAD-S 1.6, learned from r²SCAN without spin), with D3(BJ) added. From 1 choice of reacting atoms it relaxed 194 poses with the bonds half made, tried to climb from 6 of them to saddles, and drove the bonds from 20 other starts, and found 26 paths, repeats included. A second learned potential made 125 further searches for saddles. 4 of the lowest paths were then tried in DFT. The record gives one that runs downhill from the gas if there is one, and otherwise the lowest, preferring those without side reactions. Each saddle has a negative curvature in DFT, and was followed down on both sides. A lower path, or another reaction altogether, may exist.", "zero_point_terms": "They are harmonic, from the vibrations of 12 atoms at and around the reacting bonds, with all the others held. Each is for r²SCAN+rVV10's own states, and needn't suit a method whose value is between others."}, "known_errors": ["Too few measurements were found to check this sort of step. Against the barrier to H₂'s desorption from Cu(111), derived from experiments, r²SCAN+rVV10 was 0.10 eV too high (11% of its size). On the same structures the error was 0.01 eV (1%) in rev-vdW-DF2, 0.01 eV (1%) in RPBE.", "In 97 random steps of this kind, searched with one potential, a second search with twice the tries found a path more than 0.1 eV lower, or one with no barrier, in 16, where barriers averaged 0.9 eV. Three slower ones hadn't ended, and neither search can find a mechanism that wasn't among its routes.", "On our structures, mostly of non-metals, VASP's single points repeated 133 of r²SCAN+rVV10's barriers to 0.008 eV on average (1% of their mean size), and 159 reaction energies to 0.012 eV (1%). A finer k-mesh moved such values by under 0.01 eV on average (under 1%), and by 0.17 eV at most.", "Energies are electronic ones, extrapolated to no smearing, with no zero-point, thermal or entropy terms and no spin–orbit coupling. They hold for this slab and coverage, and the slab's size wasn't varied for this case."], "doubts": ["Some of these results are doubtful; see the notes after them."], "reacting_bonds": {"site_and_mechanism": "from neighbouring sites", "bonds_to_form": ["H67–C65"], "bonds_free_to_break_or_stay": ["H67–Rh55", "H67–Rh56", "H67–Rh60", "C65–Rh52", "C65–Rh56"]}, "outcome": "One saddle was found on the path.", "values": [{"quantity": "barrier", "definition": "The energy of the saddle less that of the surface before the step.", "eV": {"r²SCAN+rVV10": 0.6, "rev-vdW-DF2": 0.51, "RPBE": 0.32}, "agreement": "The slab's 2 methods with dispersion span 0.09 eV, or 15% of r²SCAN+rVV10's value.", "zero_point_term_to_add_eV": {"r²SCAN+rVV10": 0.02}}, {"quantity": "reverse barrier", "definition": "The energy of the saddle less that of the path's end.", "eV": {"r²SCAN+rVV10": 0.57, "rev-vdW-DF2": 0.58, "RPBE": 0.81}, "agreement": "The slab's 2 methods with dispersion span 0.01 eV, or 2% of r²SCAN+rVV10's value.", "zero_point_term_to_add_eV": {"r²SCAN+rVV10": -0.14}}, {"quantity": "reaction energy", "definition": "The energy of the products apart less that of the surface before the step. It's negative where the step releases energy. The surface after was relaxed from this path's end, and may not be in its lowest form.", "eV": {"r²SCAN+rVV10": 0.44, "rev-vdW-DF2": 0.2, "RPBE": -0.8}, "zero_point_term_to_add_eV": {"r²SCAN+rVV10": 0.18}}, {"quantity": "reaction energy before anything leaves", "definition": "The energy of the path's end less that of the surface before the step.", "eV": {"r²SCAN+rVV10": 0.04, "rev-vdW-DF2": -0.07, "RPBE": -0.49}, "zero_point_term_to_add_eV": {"r²SCAN+rVV10": 0.16}}, {"quantity": "desorption energy of what leaves", "definition": "The energy of the products apart less that of the path's end. It includes the surface's relaxation afterwards, and no barrier to it was searched for.", "eV": {"r²SCAN+rVV10": 0.4, "rev-vdW-DF2": 0.27, "RPBE": -0.3}, "zero_point_term_to_add_eV": {"r²SCAN+rVV10": 0.01}}], "rate_constants": {"about": "log₁₀ of rates in s⁻¹ over one saddle at one site, by harmonic transition-state theory. Each takes its method's energies, and r²SCAN+rVV10's quantum vibrations of the atoms that the zero-point terms cover, with those under 50 cm⁻¹ raised to that. The spread is that of the methods with dispersion. It isn't the whole error, since tunnelling, other paths, anharmonic motion and the other atoms' entropy are left out. None is given where a barrier is too low for the theory, or from a molecule that the method binds by under 3kT. They haven't been checked against measurements, and aren't rates of growth or etching.", "tables": [{"of": "From the surface before the step over the saddle.", "rates": [{"celsius": 100, "log10_per_second": {"r²SCAN+rVV10": 4.9, "rev-vdW-DF2": 6.2, "RPBE": 8.8}, "spread_in_decades": 1.3}, {"celsius": 200, "log10_per_second": {"r²SCAN+rVV10": 6.8, "rev-vdW-DF2": 7.9, "RPBE": 9.9}, "spread_in_decades": 1.1}, {"celsius": 300, "log10_per_second": {"r²SCAN+rVV10": 8.1, "rev-vdW-DF2": 8.9, "RPBE": 10.6}, "spread_in_decades": 0.8}, {"celsius": 400, "log10_per_second": {"r²SCAN+rVV10": 9.0, "rev-vdW-DF2": 9.7, "RPBE": 11.1}, "spread_in_decades": 0.7}]}, {"of": "Backwards from the path's end over the saddle. The molecule can desorb instead, so this doesn't rank gases by how readily they react.", "rates": [{"celsius": 100, "log10_per_second": {"r²SCAN+rVV10": 6.3, "rev-vdW-DF2": 6.2, "RPBE": null}, "spread_in_decades": 0.1}, {"celsius": 200, "log10_per_second": {"r²SCAN+rVV10": 7.6, "rev-vdW-DF2": 7.5, "RPBE": null}, "spread_in_decades": 0.1}, {"celsius": 300, "log10_per_second": {"r²SCAN+rVV10": 8.4, "rev-vdW-DF2": 8.3, "RPBE": null}, "spread_in_decades": 0.1}, {"celsius": 400, "log10_per_second": {"r²SCAN+rVV10": 9.0, "rev-vdW-DF2": 8.9, "RPBE": null}, "spread_in_decades": 0.1}]}]}, "notes": ["A separate search over sites and conformers found no product of this equation alone that lies more than 0.05 eV below this path's.", "In rev-vdW-DF2 the atoms' moments differ much from r²SCAN+rVV10's in the surface before the step, the saddle, the path's end and the surface after the step.", "In RPBE the atoms' moments differ much from r²SCAN+rVV10's in the surface before the step, the saddle, the path's end and the surface after the step."], "states": {"about": "All of these are r²SCAN+rVV10's, unless a key names another method. An atom's number is its place in the cell, and a bonded neighbour is any atom within about 1.3 times the sum of the covalent radii, which at a saddle can be a mere contact. Energies count from the surface before the step, with any arriving gas far away. An imaginary wavenumber is from DFT's curvature along a direction that the optimiser's model gave, so its size is a lower limit. Atoms' moments are Hirshfeld's. Where a molecule has no bound empty level, its LUMO is a state of its box. A d band's centre is taken from 10 eV below the Fermi level to 5 eV above. The dipole is the whole cell's, and is positive where its positive end is on top.", "in_order": [{"state": "the surface before the step", "is": "a minimum", "energy_eV": 0.0, "lengths_Å": {"H67–C65": 2.81, "H67–Rh55": 1.87, "H67–Rh56": 1.83, "H67–Rh60": 1.83, "C65–Rh52": 2.36, "C65–Rh56": 2.11}, "bonded_neighbours_Å": {"Rh52": "H69 1.87, C65 2.36, 9 Rh at 2.62 to 2.74", "Rh55": "H67 1.87, 9 Rh at 2.63 to 2.76", "Rh56": "H67 1.83, C65 2.11, 9 Rh at 2.62 to 2.79", "Rh60": "H67 1.83, 9 Rh at 2.66 to 2.76", "C65": "H68 1.10, H69 1.16, C66 1.52, Rh56 2.11, Rh52 2.36", "H67": "Rh60 1.83, Rh56 1.83, Rh55 1.87"}, "bader_charges_e": {"Rh52": 0.03, "Rh55": 0.0, "Rh56": 0.12, "Rh60": 0.0, "C65": -0.18, "H67": -0.19}, "moments_muB": {"cell": 0.82, "Rh52": -0.19, "Rh55": -0.39, "Rh56": -0.16, "Rh60": -0.38, "C65": 0.0, "H67": 0.0}, "work_function_eV": 4.66, "d_band_centres_from_the_fermi_level_eV": {"Rh52": -2.16, "Rh55": -2.02, "Rh56": -2.14, "Rh60": -2.04}, "cell's_moment_by_method_muB": {"r²SCAN+rVV10": 0.8, "rev-vdW-DF2": 0.0, "RPBE": 0.0}, "dipole_e_Å": 0.32}, {"state": "the path's start", "is": "a minimum", "energy_eV": 0.0, "lengths_Å": {"H67–C65": 2.81, "H67–Rh55": 1.83, "H67–Rh56": 1.83, "H67–Rh60": 1.87, "C65–Rh52": 3.14, "C65–Rh56": 2.11}, "other_bonds_since_the_reactants": "Rh53–C65 and Rh53–H68 formed, and Rh52–H69 parted"}, {"state": "the saddle", "is": "a saddle", "energy_eV": 0.6, "lengths_Å": {"H67–C65": 1.54, "H67–Rh55": 2.06, "H67–Rh56": 1.64, "H67–Rh60": 2.58, "C65–Rh52": 3.62, "C65–Rh56": 2.22}, "angles_deg": {"Rh55–H67–C65": 172, "Rh56–H67–C65": 88, "Rh60–H67–C65": 118, "Rh52–C65–H67": 83, "Rh56–C65–H67": 48}, "imaginary_wavenumber_per_cm": 929, "bonded_neighbours_Å": {"Rh52": "9 Rh at 2.64 to 2.70", "Rh55": "9 Rh at 2.64 to 2.71", "Rh56": "H67 1.64, C65 2.22, 9 Rh at 2.69 to 2.78", "Rh60": "9 Rh at 2.63 to 2.72", "C65": "H69 1.09, H68 1.09, C66 1.51, Rh56 2.22", "H67": "Rh56 1.64"}, "bader_charges_e": {"Rh52": -0.06, "Rh55": -0.05, "Rh56": 0.05, "Rh60": -0.03, "C65": -0.12, "H67": 0.01}, "moments_muB": {"cell": 0.83, "Rh52": -0.42, "Rh55": -0.39, "Rh56": -0.12, "Rh60": -0.44, "C65": 0.0, "H67": 0.0}, "work_function_eV": 4.67, "dipole_e_Å": 0.31, "other_bonds_since_the_reactants": "Rh52–H69 parted"}, {"state": "the path's end", "is": "a minimum", "energy_eV": 0.04, "lengths_Å": {"H67–C65": 1.11, "H67–Rh55": 3.34, "H67–Rh56": 2.24, "H67–Rh60": 3.29, "C65–Rh52": 4.23, "C65–Rh56": 3.14}, "bonded_neighbours_Å": {"Rh52": "9 Rh at 2.65 to 2.68", "Rh55": "9 Rh at 2.65 to 2.68", "Rh56": "9 Rh at 2.66 to 2.69", "Rh60": "9 Rh at 2.65 to 2.69", "C65": "H68 1.09, H69 1.09, H67 1.11, C66 1.52", "H67": "C65 1.11"}, "bader_charges_e": {"Rh52": -0.06, "Rh55": -0.06, "Rh56": -0.02, "Rh60": -0.05, "C65": 0.04, "H67": -0.04}, "moments_muB": {"cell": 0.52, "Rh52": -0.46, "Rh55": -0.46, "Rh56": -0.42, "Rh60": -0.45, "C65": -0.01, "H67": 0.0}, "work_function_eV": 4.78, "dipole_e_Å": 0.24, "other_bonds_since_the_reactants": "Rh52–H69 parted"}, {"state": "the surface after the step", "is": "a minimum", "bonded_neighbours_Å": {"Rh52": "9 Rh at 2.66 to 2.68", "Rh55": "9 Rh at 2.66 to 2.68", "Rh56": "9 Rh at 2.66 to 2.68", "Rh60": "9 Rh at 2.66 to 2.68"}, "bader_charges_e": {"Rh52": -0.05, "Rh55": -0.05, "Rh56": -0.05, "Rh60": -0.05}, "moments_muB": {"cell": 0.5, "Rh52": -0.46, "Rh55": -0.46, "Rh56": -0.46, "Rh60": -0.46}, "work_function_eV": 5.22, "cell's_moment_by_method_muB": {"r²SCAN+rVV10": 0.5, "rev-vdW-DF2": 0.0, "RPBE": 0.0}, "dipole_e_Å": 0.01}, {"state": "the leaving gas", "is": "a molecule of C₂H₆", "lengths_Å": {"H67–C65": 1.09}, "bonded_neighbours_Å": {"C65": "H69 1.09, H67 1.09, H68 1.09, C66 1.52", "H67": "C65 1.09"}, "bader_charges_e": {"C65": 0.06, "H67": -0.02}, "homo_lumo_gap_eV": {"r²SCAN+rVV10": 8.37}}]}, "structures": {"about": "Positions in Å of the reacting groups and the atoms that hold them, with the vacuum along +z. The slab is periodic in its plane, so two bonded atoms may be printed a cell apart. The minima and saddles are r²SCAN+rVV10's.", "the path's start": "Rh52 1.30 3.84 12.48; Rh53 2.65 6.18 12.55; Rh55 5.35 1.53 12.52; Rh56 3.97 3.92 12.64; Rh60 6.73 3.87 12.52; C65 3.51 5.00 14.40; C66 4.69 5.51 15.19; H67 5.36 3.08 13.50; H68 2.72 5.85 14.38; H69 2.95 4.23 14.95; H70 5.31 6.26 14.64; H71 5.36 4.69 15.47; H72 4.37 6.03 16.09", "the saddle": "Rh52 1.32 3.87 12.49; Rh53 2.67 6.21 12.49; Rh55 5.37 1.53 12.52; Rh56 4.01 3.87 12.65; Rh60 6.73 3.87 12.49; C65 4.05 3.91 14.87; C66 5.16 4.77 15.44; H67 4.71 2.98 13.83; H68 3.08 4.40 14.88; H69 3.94 2.97 15.41; H70 5.19 5.76 14.98; H71 6.14 4.31 15.31; H72 5.00 4.92 16.51", "the path's end": "Rh52 1.33 3.86 12.50; Rh53 2.67 6.19 12.49; Rh55 5.36 1.54 12.50; Rh56 4.02 3.86 12.52; Rh60 6.71 3.86 12.49; C65 4.15 4.46 15.60; C66 5.21 5.54 15.64; H67 4.30 3.78 14.74; H68 3.14 4.87 15.53; H69 4.19 3.81 16.48; H70 5.13 6.22 14.78; H71 6.22 5.12 15.63; H72 5.12 6.17 16.53"}, "notes_on_the_results": {"doubts": ["In r²SCAN+rVV10 this slab is slightly lower with weak magnetic moments, which are probably an artefact of the functional."]}, "run_times": ["search for the lowest product with the learned potential PET-MAD and D3(BJ), 2 runs (72 atoms): 95 to 173 s each on 16 vCPUs (AMD EPYC, Intel Xeon).", "first guesses at the step's saddles with the learned potential PET-MAD and D3(BJ), 2 runs (72 atoms): 327 to 350 s each on 16 vCPUs (AMD EPYC).", "relaxations with a learned potential, and not DFT, 2 runs (64 to 72 atoms): 3 to 32 s each on one shared H100.", "checks of the proposed structures with the learned potential PET-MAD and D3(BJ), 3 runs (72 atoms): 20 to 71 s each on 8 vCPUs (AMD EPYC).", "r²SCAN+rVV10 relaxation in our DFT code, with the learned potential PET-MAD choosing the steps, 11 runs (64 to 72 atoms): 109 to 907 s each on 16 vCPUs (AMD EPYC, Intel Xeon).", "r²SCAN+rVV10 single point in our DFT code, with a search for lower electronic states, 14 runs (64 to 72 atoms): 333 to 1,765 s each on 16 vCPUs (AMD EPYC, AMD EPYC 9755, Intel Xeon).", "r²SCAN+rVV10 relaxation of a molecule in our DFT code, with the learned potential PET-MAD choosing the steps, 2 runs (8 atoms): 16 to 18 s each on 8 vCPUs (AMD EPYC).", "r²SCAN+rVV10 single point of a molecule in our DFT code, with a search for lower electronic states, 2 runs (8 atoms): 13 to 16 s each on 8 vCPUs (AMD EPYC).", "search for the step's paths with the learned potential PET-MAD and D3(BJ) (72 atoms): 718 s on 16 vCPUs (AMD EPYC).", "searches for saddles and their ends with a learned potential, and not DFT, 3 runs (72 atoms): 4 to 52 s each on one shared H100.", "turning groups about their bonds, with no energies: 4 s on 4 vCPUs (AMD EPYC).", "r²SCAN+rVV10 search for saddles and their ends in our DFT code, with the learned potential PET-MAD choosing the steps (72 atoms): 5,050 s on 16 vCPUs (AMD EPYC).", "rev-vdW-DF2 single point of a molecule in our DFT code, with a search for lower electronic states (8 atoms): 18 s on 8 vCPUs (AMD EPYC).", "RPBE single point of a molecule in our DFT code, with a search for lower electronic states (8 atoms): 12 s on 8 vCPUs (AMD EPYC).", "rev-vdW-DF2 single point in our DFT code, with a search for lower electronic states (72 atoms): 174 s on 16 vCPUs (AMD EPYC).", "RPBE single point in our DFT code, with a search for lower electronic states (72 atoms): 190 s on 16 vCPUs (AMD EPYC).", "rev-vdW-DF2 single points on 3 structures in our DFT code, with a search for lower electronic states (72 atoms): 740 s on 16 vCPUs (Intel Xeon).", "RPBE single points on 3 structures in our DFT code, with a search for lower electronic states (72 atoms): 474 s on 16 vCPUs (AMD EPYC).", "r²SCAN+rVV10 force constants by finite differences in our DFT code, 4 runs (64 to 72 atoms): 1,583 to 5,658 s each on 16 vCPUs (AMD EPYC, Intel Xeon).", "r²SCAN+rVV10 force constants by finite differences in our DFT code (8 atoms): 267 s on 8 vCPUs (Intel Xeon)."]}